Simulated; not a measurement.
{"compound": "Zn(Et)2", "formula": "C4H10Zn", "g_per_mol": 123.5, "ligands_with_charges_guessed_from_their_bond_lengths": {"Et": "C[CH2-], bound by 1 C"}, "crystal": "The start is a measured structure (at 100 K, Bacsa et al., 2011, doi:10.1002/anie.201105099; COD 1543059). As it's used here, it's in I4_1md and is made of molecules, with 2 C4H10Zn in a primitive cell.", "method": "Plane-wave PAW DFT in VASP 6.6.1, at 520 eV, without spin–orbit coupling. rev-vdW-DF2 relaxed the crystal, with its cell and in its starting symmetry unless a mode at Γ proved clearly unstable, and the free molecule. r²SCAN-D4, r²SCAN+rVV10 and, in all but the dearest crystals, PBE0-D4 are single points on those structures. The compound is taken to stay this crystal and to evaporate whole: melting, other crystal forms, the loss of a ligand and decomposition weren't calculated, so a value doesn't show that it can be sublimed. Each molecule is in a cube that keeps it over 9 Å from its images, with a dipole correction. The crystal's k-mesh is 3×2×2 for its energies, in a primitive cell of 5.3×7.5×7.5 Å. PBE0's exact exchange is cut off at 7 Å in both phases. No larger or smaller molecule was tried in the vapour. Every method shares rev-vdW-DF2's harmonic vibrations. The crystal has no thermal expansion or disorder, which overstates the entropy of sublimation and the pressure. The gas is ideal, with one conformer and any mirror image. Above its melting point the real pressure is the liquid's, which is lower. The vibrations come from finite differences, of 0.007 Å in the gas and 0.015 Å in the crystal, in a cell of 480 atoms at one k-point, with Phonopy and no dipole–dipole correction. Imaginary modes count as real, and none as under 8 cm⁻¹. By our own approximation, each group that can turn has a weak further spring, so that its entropy tends to a free rotor's and doesn't grow without limit.", "known_errors": ["In a check against measurements, rev-vdW-DF2 met our marks for enthalpies and temperatures, but missed our mark for changes between like compounds. They're mostly halides, carbonyls, cyclopentadienyls and β-diketonates, with no amide or alkoxide. Some vibrations, single points and gases' shapes were redone after its first scores.", "On 69 measured crystals the enthalpy's mean error was 13% in rev-vdW-DF2, 13% in r²SCAN-D4, 19% in r²SCAN+rVV10 and 11% in PBE0-D4, with biases of +8%, +3%, +17% and +3%. Part of that is the measurements', as two of one compound differ by 13% on average, in the 39 that have several. In rev-vdW-DF2 the change between 92 like pairs was off by 14 kJ/mol (81% of its mean size), with the right sign in 40 of the 53 changes of 10 kJ/mol or more.", "On 29, the kelvins at which a measured pressure is reached were off by 8%, 12%, 8% and 12%, in that order of methods, and the pressures by a mean 1.0, 1.6, 1.0 and 1.7 powers of ten. For the 16 metal-organics, hypothetical packings included, log10 of the calculated pressure over the measured one averaged +1.2, +1.9, +0.1 and +2.4, and 9 M(acac)3's entropies of sublimation were 12 to 20% too high, which r²SCAN+rVV10's high enthalpies offset.", "Hypothetical packings were off by 24% in 25 enthalpies and 15% in 6 temperatures, in rev-vdW-DF2. The worst temperature, ZrBr4's, was off by -44%.", "A second DFT program, our DFT code, repeated 44 early crystals' static energies on the same structures. It differed by a mean 1.5% in r²SCAN+rVV10, but was always lower in rev-vdW-DF2: by 4 to 7% for compounds with carbon, and by up to 18% for halides.", "In small crystals, 680 eV (six tested) or finer grids (five) moved the static energies by 0.6% at most. Another 3 Å on the least vacuum and the mesh's least repeat (eleven) moved them by up to 0.3%, or 2% in SbI3. A larger cell for the vibrations moved six crystals' entropies by up to 1.6%, and their lowest optical modes by up to 7%, but in 39 whose first cell had forces of over 0.04 eV/Å it moved the entropy by up to 6%, and in 17 of those a low mode by 10 to 58%. ", "For a random 30 early molecules of over 35 atoms, a longer search of the gas's shapes, from another seed, gained at most 0.6 kJ/mol (0.3% of the static energy). "], "spin": {"net_unpaired_electrons": "0", "about": "No other spin of the crystal's own molecule was calculated."}, "sublimation": [{"change": "Zn(Et)2, crystal → Zn(Et)2, gas", "static_energy_kJ_per_mol": {"rev-vdW-DF2": 65.7, "r²SCAN-D4": 72.2, "r²SCAN+rVV10": 79.7, "PBE0-D4": 63.7, "range": "16.0 kJ/mol, 23% of their mean size"}, "enthalpy_at_298_K_kJ_per_mol": {"rev-vdW-DF2": 61.4, "r²SCAN-D4": 67.8, "r²SCAN+rVV10": 75.4, "PBE0-D4": 59.3, "range": "16.1 kJ/mol, 24% of their mean size"}, "entropy_at_298_K_and_1_bar_J_per_mol_K": 198, "zero_point_change_kJ_per_mol": -3.2}], "vapour_pressure_over_the_crystal": {"°C": [-75, -25, 25], "log10_Pa": {"r²SCAN-D4": [-2.6, 1.1, 3.5], "r²SCAN+rVV10": [-0.5, 2.1], "PBE0-D4": [-0.4, 2.8, 4.9]}, "K_at_which_it_is_133_Pa_(1_Torr)": {"rev-vdW-DF2": 243, "r²SCAN-D4": 268, "r²SCAN+rVV10": 298, "PBE0-D4": 235, "range": "63 K, 24% of their mean size"}}, "parts_of_the_first_static_energy_kJ_per_mol": {"parting_the_rigid_molecules_in_rev-vdW-DF2": 66.4, "their_relaxing_in_the_gas_in_rev-vdW-DF2": -0.7, "the_D4_term_of_r²SCAN-D4": 32.4, "the_D4_term_of_PBE0-D4": 61.3}, "in_rev-vdW-DF2": {"mean_bonds_Å": {"measured": {"Zn–C": 1.948}, "relaxed_crystal": {"Zn–C": 1.96}, "gas": {"Zn–C": 1.95}}, "crystal": {"density_g_per_cm3": 1.591, "short_contacts_between_molecules_Å": {"C···H": 2.86, "H···H": 2.37, "C···C": 3.75, "Zn···C": 3.25}, "lowest_optical_modes_at_Γ_cm-1": "41 68 68 69 73 73 91 93 104 109 109 134", "space_group": "I4_1md", "hall_symbol": "I 4bw -2", "cell_Å_and_degrees": [9.895, 9.895, 5.266, 90.0, 90.0, 90.0], "fractional_sites": "Zn 0.0000 0.0000 0.7400; C 0.7316 0.0000 0.9914; C 0.8020 0.0000 0.7319; H 0.6197 0.0000 0.9746; H 0.7587 0.0897 0.1050; H 0.7711 0.0895 0.6202"}, "gas": {"Zn(Et)2": {"search": "The learned potential OrbMol-v2 relaxed 24 shaken starts, with any groups turned, and no other isomer tried. DFT relaxed the shape that it has in the crystal's start, and the potential's lowest. They ended within 0.3 kJ/mol.", "ligand_atoms_at_bonding_distance": "Zn has 2 C", "dipole_D": 0.17, "symmetry_within_0.3_Å": {"symmetry_number": 2}, "lowest_modes_cm-1": "19i 61 105 190 205 237 260 480 557 568 635 894", "structure_Å": "Zn -0.319 0.084 -0.103; C -0.004 -1.969 1.987; C 1.971 1.454 -1.351; C -1.053 -1.209 1.158; C 0.435 1.371 -1.358; H -0.471 -2.687 2.683; H 0.613 -1.288 2.594; H 0.686 -2.544 1.349; H 2.345 2.196 -2.078; H 2.436 0.489 -1.609; H 2.363 1.746 -0.364; H -1.748 -0.673 1.827; H -1.676 -1.922 0.589; H 0.074 1.111 -2.368; H 0.001 2.360 -1.130"}}}, "run_times": ["r²SCAN single point on a molecule, to choose its spin, in VASP (15 atoms): 55 s on 16 vCPUs (AMD EPYC).", "rev-vdW-DF2 relaxation of a crystal and its cell in VASP (30 atoms): 134 s on 16 vCPUs (AMD EPYC).", "rev-vdW-DF2 force constants of a crystal by finite differences in VASP, 4 runs (480 atoms): 3,122 to 4,989 s each on 32 vCPUs (AMD EPYC, Intel Xeon).", "phonons and free energies from the force constants, in Phonopy (30 atoms): 3 s on 4 vCPUs (AMD EPYC).", "single points on a crystal, up to r²SCAN+rVV10, in VASP (30 atoms): 67 s on 16 vCPUs (Intel Xeon).", "single points on a crystal, up to PBE0, in VASP (30 atoms): 247 s on 16 vCPUs (AMD EPYC).", "rev-vdW-DF2 single point on a molecule in its crystal's shape, in VASP (15 atoms): 52 s on 16 vCPUs (AMD EPYC).", "a search of a molecule's shapes, with the learned potential OrbMol-v2 (15 atoms): 12 s on 8 vCPUs (AMD EPYC).", "rev-vdW-DF2 relaxation of a molecule in VASP, 2 runs (15 atoms): 162 to 248 s each on 16 vCPUs (AMD EPYC).", "rev-vdW-DF2 force constants of a molecule by finite differences in VASP (15 atoms): 860 s on 16 vCPUs (AMD EPYC).", "single points on a molecule, up to r²SCAN+rVV10, in VASP (15 atoms): 191 s on 16 vCPUs (AMD EPYC).", "single points on a molecule, up to PBE0, in VASP (15 atoms): 116 s on 16 vCPUs (AMD EPYC)."]}